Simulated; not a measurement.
{"formula": "Cu3(AsF6)F6", "space_group": "Im-3m", "property": "phonon spectrum", "method": {"name": "harmonic phonons by finite displacements in r²SCAN", "program": "Our DFT code for the forces and phonopy 4.13 for the interpolation, with our own scripts for the force constants and sums", "known_error": "In our tests of r²SCAN, 11 of 136 crystals with a measured structure had an imaginary mode, and in 7 crystals whose lowest mode was at 20i to 73i cm⁻¹, VASP's lay within 9 cm⁻¹ of it."}, "notes": ["The force constants are from frozen waves at 3 distinct wavevectors, on a superlattice that is at least 13 Å across.", "The electrons are smeared by 0.15 eV, which weakens any anomaly that comes from the Fermi surface.", "The zone's boundary is listed only where a wave doubles the cell.", "The k-points can move a metal's low modes far: in our tests a denser mesh raised one by half in one metal, and made a large imaginary one real in another.", "The spectrum is that of this magnetic state, and weak moments that the real metal lacks could hide an instability.", "The dispersion's lines are in the reciprocal axes of the conventional cell, and run from Γ up to the wave that doubles the primitive cell. A point with * is interpolated, which is least sure for the lowest branches, and can make a real mode imaginary.", "A negative frequency is an imaginary one.", "The remaining notes are on the crystal's structure and ground state.", "Without a U, r²SCAN can turn an insulating oxide or halide with moments into a metal.", "r²SCAN can give a metal moments that are too large, or that the real one lacks, and can choose the wrong order."], "caution": "Some of these results are doubtful; see the notes after them.", "structure": {"cell": {"a": 7.601}, "sites": [["Cu", "6b", 0, 0.5, 0.5], ["As", "2a", 0, 0, 0], ["F", "12d", 0.25, 0, 0.5], ["F", "12e", 0.2275, 0, 0]], "relaxed_in": "r²SCAN", "starting_structure": "a calculated one from the Materials Project"}, "values": {"has_imaginary_modes": true, "most_imaginary_frequency_cm-1": -84, "most_imaginary_at": "H", "highest_frequency_cm-1": 699, "optical_frequencies_at_gamma_cm-1": [-84, -84, -84, 113, 113, 113, 117, 117, 117, 174, 174, 174, 194, 194, 194, 212, 212, 212, 214, 214, 214, 225, 225, 225, 318, 318, 318, 332, 332, 332, 356, 379, 379, 379, 467, 467, 516, 516, 516, 558, 558, 682, 697, 697, 697], "frequencies_at_zone_boundary_cm-1": {"H": [-84, -84, -84, 66, 66, 66, 74, 74, 74, 118, 118, 118, 185, 185, 185, 201, 201, 201, 212, 212, 212, 213, 213, 213, 215, 215, 215, 320, 320, 320, 332, 332, 332, 386, 386, 386, 386, 386, 508, 516, 516, 516, 559, 559, 673, 699, 699, 699], "N": [-61, -54, -47, 66, 72, 76, 87, 96, 106, 108, 147, 149, 149, 155, 173, 200, 203, 204, 206, 210, 214, 216, 228, 230, 242, 243, 245, 245, 270, 318, 330, 330, 334, 363, 371, 382, 391, 446, 487, 516, 519, 525, 571, 600, 659, 666, 683, 698]}, "dispersion_cm-1": {"(ζ, 0, 0)": {"ζ = 0": [-84, -84, -84, 0, 0, 0, 113, 113, 113, 117, 117, 117, 174, 174, 174, 194, 194, 194, 212, 212, 212, 214, 214, 214, 225, 225, 225, 318, 318, 318, 332, 332, 332, 356, 379, 379, 379, 467, 467, 516, 516, 516, 558, 558, 682, 697, 697, 697], "ζ = 1/2*": [-84, -57, -57, 48, 48, 88, 88, 89, 102, 102, 118, 150, 153, 176, 176, 198, 198, 206, 206, 210, 213, 215, 215, 222, 230, 230, 244, 258, 318, 318, 332, 332, 332, 367, 373, 383, 383, 437, 501, 515, 516, 516, 557, 586, 662, 681, 698, 698], "ζ = 11/12*": [-84, -83, -83, 66, 66, 69, 74, 74, 79, 117, 117, 118, 183, 184, 184, 201, 201, 202, 210, 210, 212, 213, 213, 213, 216, 217, 217, 316, 320, 320, 332, 332, 332, 385, 385, 386, 386, 390, 509, 515, 516, 516, 559, 561, 673, 697, 699, 699], "ζ = 1": [-84, -84, -84, 66, 66, 66, 74, 74, 74, 118, 118, 118, 185, 185, 185, 201, 201, 201, 212, 212, 212, 213, 213, 213, 215, 215, 215, 320, 320, 320, 332, 332, 332, 386, 386, 386, 386, 386, 508, 516, 516, 516, 559, 559, 673, 699, 699, 699]}, "(ζ, ζ, 0)": {"ζ = 0": [-84, -84, -84, 0, 0, 0, 113, 113, 113, 117, 117, 117, 174, 174, 174, 194, 194, 194, 212, 212, 212, 214, 214, 214, 225, 225, 225, 318, 318, 318, 332, 332, 332, 356, 379, 379, 379, 467, 467, 516, 516, 516, 558, 558, 682, 697, 697, 697], "ζ = 1/4*": [-74, -72, -65, 36, 57, 79, 97, 106, 109, 114, 119, 126, 168, 171, 173, 197, 197, 198, 204, 206, 212, 214, 221, 224, 228, 228, 246, 287, 295, 318, 331, 331, 333, 372, 375, 375, 381, 460, 479, 515, 516, 519, 563, 576, 676, 682, 689, 698], "ζ = 1/2": [-61, -54, -47, 66, 72, 76, 87, 96, 106, 108, 147, 149, 149, 155, 173, 200, 203, 204, 206, 210, 214, 216, 228, 230, 242, 243, 245, 245, 270, 318, 330, 330, 334, 363, 371, 382, 391, 446, 487, 516, 519, 525, 571, 600, 659, 666, 683, 698]}, "(ζ, ζ, ζ)": {"ζ = 0": [-84, -84, -84, 0, 0, 0, 113, 113, 113, 117, 117, 117, 174, 174, 174, 194, 194, 194, 212, 212, 212, 214, 214, 214, 225, 225, 225, 318, 318, 318, 332, 332, 332, 356, 379, 379, 379, 467, 467, 516, 516, 516, 558, 558, 682, 697, 697, 697], "ζ = 1/2*": [-47, -47, -47, 76, 76, 76, 105, 110, 110, 137, 137, 137, 159, 159, 159, 195, 204, 204, 212, 212, 212, 233, 233, 241, 241, 241, 251, 251, 251, 278, 330, 330, 330, 368, 368, 368, 444, 444, 444, 526, 526, 526, 600, 600, 662, 662, 662, 684], "ζ = 1": [-84, -84, -84, 66, 66, 66, 74, 74, 74, 118, 118, 118, 185, 185, 185, 201, 201, 201, 212, 212, 212, 213, 213, 213, 215, 215, 215, 320, 320, 320, 332, 332, 332, 386, 386, 386, 386, 386, 508, 516, 516, 516, 559, 559, 673, 699, 699, 699]}}, "density_of_states": {"bin_width_cm-1": 40, "percent_of_modes": [0, 5, 11, 4, 7, 21, 4, 4, 6, 8, 1, 2, 6, 2, 4, 0, 4, 5], "percent_imaginary": 6.2}, "mean_frequency_cm-1": null, "zero_point_energy_meV_per_atom": null, "vibrational_entropy_J_per_K_mol_atoms": null, "isochoric_heat_capacity_J_per_K_mol_atoms": null}, "ground_state": {"method": "r²SCAN", "program": "our DFT code", "energy_above_hull_meV_per_atom": 53, "magnetic_order": "antiferromagnetic"}, "notes_on_the_results": {"notes": ["The imaginary modes weren't calculated again with more k-points, although too few can make one where the bands are steep.", "There are imaginary modes at 3 of the 3 wavevectors that were calculated. The lowest calculated mode is 84i cm⁻¹ at H. It has 100% of its kinetic energy on F. F moves furthest. So in r²SCAN the crystal would distort at 0 K, but that functional can invent such a mode in a magnetic metal. In our test it gave a stable ferromagnet (hcp Co) a mode of about 250i cm⁻¹ in two codes, where PBEsol has a real one at 266 cm⁻¹.", "The sums over the modes don't count as values, since they need every mode to be real. With every imaginary mode, which is 6.2% of all, taken as a real one of the same size, the sums over the zone give a mean frequency of 290 cm⁻¹, a zero-point energy of 53.9 meV per atom, and at 298 K an entropy of 24.8 and a heat capacity of 20.6 J/(K·mol of atoms). The lowest gap in the spectrum runs from 185 to 193 cm⁻¹.", "It's calculated as a metal, without LO–TO splitting, so if the real crystal has a gap, the top of each band of modes may be too low.", "The forces are those of its calculated antiferromagnetic order at 0 K.", "The remaining notes are on the crystal's structure and ground state.", "The ground state's Fermi level lies about 0.2 eV below a gap of about 0.9 eV, with 2 holes between them for every 32 atoms."]}, "run_times": {"this_property": ["Our DFT code, r²SCAN single point, 17 runs (spin-polarised): from 14 s (32 atoms, 108 k-points) to 1.7 min (64 atoms, 54 k-points) on 16 vCPUs (AMD EPYC), summing to 20 min.", "phonopy, phonon spectrum and thermal properties from given force constants (16 atoms): 1 s on 4 vCPUs (AMD EPYC).", "phonopy, phonon density of states from given force constants (16 atoms): 2 s on 4 vCPUs (AMD EPYC).", "phonopy, phonon dispersion from given force constants (16 atoms): 2 s on 4 vCPUs (AMD EPYC).", "Together these used 5.4 vCPU-hours."]}}